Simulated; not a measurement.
{"formula": "Nd4InSbS9", "space_group": "P4_32_12", "property": "the band gap in LAK, TASK, mTASK or HLE17, semilocal stand-ins for a hybrid", "method": {"name": "a meta-GGA made for gaps, starting from the crystal as relaxed in r²SCAN", "program": "VASP 6.6.1", "settings": {"functional": "mTASK"}, "run_in": "mTASK", "in_general": "Each meta-GGA is self-consistent on the ground state's structure and magnetic order, without spin–orbit coupling. Against measured gaps, our mean signed errors for s–p semiconductors and for insulators over 4.5 eV were: TASK +0.1 and −0.5 eV, mTASK +0.4 and +0.5, LAK −0.2 and −2.4, HLE17 −0.3 and −1.7, and r²SCAN −0.6 and −2.5. All were low for oxides with empty d shells, and TASK averaged −0.7 in oxides and fluorides. VASP gives the levels, and our own scripts find the band edges. Any check in GPAW calls Libxc through a wrapper of our own for LAK and HLE17, and makes some of its PAW files afresh.", "caveats": ["Our PAW files hold the 4f electrons of Nd in the core, as those of a trivalent ion, so its 4f moments and levels are left out unless a method treats that shell by name."]}, "values": {"band_gap_in_mTASK_in_eV": 3.52, "excess_of_the_least_direct_gap_over_the_band_gap_in_mTASK_in_eV": 0.02}, "structure": {"cell": {"a": 10.209, "c": 28.038}, "sites": [["Nd", "8b", -0.0006, 0.2346, 0.3007], ["Nd", "8b", 0.0099, 0.3482, 0.4476], ["Nd", "8b", 0.057, 0.7262, 0.5934], ["Nd", "8b", 0.0599, 0.2748, 0.5892], ["In", "8b", 0.0118, 0.7951, 0.4537], ["Sb", "8b", 0.0093, 0.1368, 0.8065], ["S", "4a", 0.1949, 0.1949, 0], ["S", "4a", 0.8189, 0.8189, 0], ["S", "8b", -0.0017, 0.4968, 0.7821], ["S", "8b", 0.0048, 0.6013, 0.4016], ["S", "8b", 0.0042, 0.9854, 0.398], ["S", "8b", 0.0133, 0.1729, 0.7119], ["S", "8b", 0.0213, 0.812, 0.7], ["S", "8b", 0.1755, 0.7015, 0.8737], ["S", "8b", 0.1881, 0.2984, 0.3721], ["S", "8b", 0.1974, 0.7987, 0.9928]], "relaxed_in": "r²SCAN", "starting_structure": "a measured one from the Crystallography Open Database"}, "notes_on_the_results": {"notes": ["Band gap in mTASK, by VASP, on the structure that r²SCAN gave: 3.52 eV, indirect, from Γ to a point near k = (0.38, 0, 0). At their nearest, the two edges' k-points lie 0.23 Å⁻¹ apart. The least direct gap is 3.55 eV, at Γ. Here k is in the reciprocal axes of the conventional cell.", "Band gap in r²SCAN itself, by our DFT code in the ground state: 2.59 eV, direct, at Γ."]}, "run_times": {"this_calculation": ["VASP, mTASK ground state and band-edge search (120 atoms, 9 k-points): 13 h on 60 vCPUs (Intel Xeon)."]}}